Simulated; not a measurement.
{"property": "how strain changes a hop's barrier", "host": "In0.5Ga0.5As ordered in (001) planes", "formula": "InGaAs2", "defect": "an interstitial S", "symbol": "S_i", "method": "Plane-wave PAW DFT, in a supercell of 256 sites with one k-point away from Γ, Gaussian smearing of 0.01 eV and no symmetry, at 0 K and without vibrations, dispersion or spin–orbit coupling. The starts are the lowest form and the highest saddle of the lowest path for long-range travel that a search with elastic bands had found in r²SCAN, without strain and with an older build. r²SCAN relaxed the atoms to 0.005 eV/Å without strain, and to 0.01 at each strain of the series. The saddle, to twice those forces, came from a minimum-mode search that tested its curvature and order once but not its ends, and was mostly followed by relaxations across that mode and our own Newton steps along it. HSE06 and PBEsol each moved the atoms again, without strain. Each method has its own lattice and elastic constants, and its cutoff's middle is 450 eV in r²SCAN, 390 eV in HSE06 and 390 eV in PBEsol. Each relaxed cell was searched for lower electronic states. A strained one starts from the unstrained structure and magnetic order, so another form may come lower under strain. Dipoles come from the stress less the perfect supercell's, averaged over the defect's own symmetry.", "known_error": "This kind missed its check against measurements. The main methods missed five measured migration volumes, all small, by 93% of their mean size on average. Only one was in a host with a gap, germanium, where r²SCAN has the right sign but over twice the size. No saddle's anisotropy was checked. A migration volume can depend on the supercell's size, mostly in oxides and Ge. In r²SCAN a larger supercell changed 13 of 77 migration volumes by over 10% and 0.5 Å³, with a median of 19% among those. Ten of them were among the 32 in oxides, and two among the five in Ge.", "definitions": "Strain and stress are positive in tension. The conventional cell's a lies along x and its b in the plane of x and y, and tensors are listed as xx, yy, zz, yz, xz and xy. The elastic dipole is minus the formation energy's slope in the strain, with the atoms' chemical potentials fixed. The relaxation volume is that energy's slope in the pressure, where 1 Å³ is 6.24 meV/GPa. It's the crystal's change of volume at a fixed number of sites. An atom's listed neighbours are only its nearest, and may leave out bonds that are over about a tenth longer. This ordered cell's [1 0 0] is zinc blende's [1 1 0]. The barrier is the saddle's energy over the lowest form's, which needn't lie beside it, and leaves out the defect's formation. The migration dipole is the saddle's less the mean over the lowest form's orientations, and a positive migration volume means that pressure raises the barrier. Under biaxial strain the crystal is a film on the named plane with a free face, and under uniaxial stress a bar along the named direction with free sides, both by linear elasticity. Slopes are for the printed orientation under each equivalent plane or direction. The series takes at each sign the one that lowers the energy most, as if the defect could turn, and does so for the form and the saddle separately, so it gives the easiest copy of this hop, which needn't be enough for long-range travel. The barrier's slopes hold only while a strain splits the lowest form's orientations by less than kT.", "notes": ["Another saddle on the path lay within 0.15 eV of this one, and could become the highest under strain.", "This charge needn't be the stable one at a given Fermi level.", "Without strain, one such path runs only within one plane, or any equivalent one, and the search found none as low that spreads further."], "host_crystal": {"space_group": "P-4m2", "a_b_c_Å": {"r²SCAN": [4.153, 4.153, 5.922], "HSE06": [4.16, 4.16, 5.926], "PBEsol": [4.144, 4.144, 5.903]}, "volume_per_atom_Å3": {"r²SCAN": 25.54, "HSE06": 25.64, "PBEsol": 25.35}, "bulk_modulus_GPa": {"r²SCAN": 64, "HSE06": 64, "PBEsol": 61}, "elastic_constants_in_r²SCAN_GPa": {"C11": 118, "C12": 25, "C13": 48, "C33": 99, "C44": 46, "C66": 24}, "band_gap_eV": {"r²SCAN": 0.3, "HSE06": 0.61}, "gap_under_pressure_meV_per_GPa": {"r²SCAN": 96.0, "HSE06": 103.9}}, "lowest_form": {"charge": 0, "net_spin_μB": 0, "structure_in_r²SCAN": {"point_group_within_0.04_Å": "m", "in_words": "One S lies between the sites, with 1 Ga at 2.22 Å and 1 As at 2.26 Å. One As has 1 S at 2.26 Å, 1 Ga at 2.43 Å and 2 In at 2.64 Å, and lies 0.95 Å from a site of As, which in the perfect crystal has 4 neighbours at a mean 2.55 Å. The host's other largest moves are Ga by 0.51 Å and As by 0.33 Å.", "nearest_atoms_Å": ["As -1.13 0.00 -0.08", "S 1.13 0.00 0.08", "Ga 2.21 0.00 2.02", "Ga -2.57 0.00 1.87", "In -0.45 -2.21 -1.35", "In -0.46 2.21 -1.35", "As 4.16 0.00 0.49"]}, "Bader_charges_and_volumes_in_r²SCAN": "S -0.86 e and 26.3 Å³; As -0.37 e and 27.1 Å³; the perfect host's As -0.80 e and 30.9 Å³; the perfect host's Ga +0.78 e and 17.3 Å³; the perfect host's In +0.83 e and 22.9 Å³", "elastic_dipole_eV": {"r²SCAN": [13.1, 3.1, 10.2, 0.0, 5.6, 0.0], "HSE06": [12.9, 3.1, 9.9, 0.0, 5.7, 0.0], "PBEsol": [11.2, 2.9, 9.3, 0.0, 4.9, 0.0]}, "relaxation_volume_Å3": {"r²SCAN": 21.9, "HSE06": 21.6, "PBEsol": 20.3}}, "saddle": {"charge": 0, "net_spin_μB": 0, "structure_in_r²SCAN": {"point_group_within_0.04_Å": "1", "in_words": "One S lies between the sites, with 1 As at 2.22 Å, 1 Ga at 2.28 Å and 1 In at 2.56 Å. One As has 1 S at 2.22 Å, 1 Ga at 2.38 Å and 1 In at 2.57 Å, and lies 0.84 Å from a site of As, which in the perfect crystal has 4 neighbours at a mean 2.55 Å. The host's other largest moves are Ga by 0.53 Å, As by 0.35 Å, In by 0.35 Å and Ga by 0.32 Å.", "nearest_atoms_Å": ["As 0.53 -0.95 -0.22", "S -0.53 0.95 0.22", "Ga -0.22 2.18 -1.67", "Ga -0.19 -2.75 -1.60", "In -2.31 -0.36 1.52", "In 2.23 -0.52 1.66", "As -0.13 4.12 -0.17"]}, "Bader_charges_and_volumes_in_r²SCAN": "S -0.86 e and 25.1 Å³; As -0.40 e and 29.0 Å³", "elastic_dipole_eV": {"r²SCAN": [6.0, 15.5, 8.2, -0.7, 2.3, -2.2], "HSE06": [6.0, 15.1, 7.9, -0.7, 2.4, -2.3], "PBEsol": [3.5, 14.0, 6.9, -1.8, 2.7, -1.3]}, "relaxation_volume_Å3": {"r²SCAN": 24.9, "HSE06": 24.3, "PBEsol": 21.3}}, "hop": {"largest_moves_between_its_ends": "As by (0.9, 0.5, -1.0) Å", "barrier_eV": {"r²SCAN": 0.87, "HSE06": 0.89, "PBEsol": 0.78}, "migration_dipole_eV": {"r²SCAN": [-2.1, 7.4, -2.0, -0.7, 2.3, -2.2], "HSE06": [-2.0, 7.0, -2.0, -0.7, 2.4, -2.3], "PBEsol": [-3.5, 7.0, -2.4, -1.8, 2.7, -1.3]}, "migration_volume_Å3": {"r²SCAN": 3.0, "HSE06": 2.7, "PBEsol": 1.1}, "slopes_of_the_barrier": {"meV_per_%_of_biaxial_strain": {"(0 0 1)": {"r²SCAN": -72, "HSE06": -69, "PBEsol": -58}}, "meV_per_%_of_strain_under_uniaxial_stress": {"[1 0 0]": {"r²SCAN": 13, "HSE06": 12, "PBEsol": 30}, "[0 1 0]": {"r²SCAN": -84, "HSE06": -80, "PBEsol": -83}}}, "classical_rates_with_an_assumed_prefactor_of_1e13_per_s": {"at_400_°C": {"log10_of_hops_per_s": {"r²SCAN": 6.5, "HSE06": 6.3, "PBEsol": 7.1}, "factor_at_1_GPa_of_pressure": {"r²SCAN": 0.72, "HSE06": 0.75, "PBEsol": 0.89}, "range_of_the_methods_in_decades": 0.8}}}, "agreement_of_the_methods": "Each of the defect's volumes and slopes has 3 methods. Of the 6 that aren't close to zero, they agree on every sign, and their range is a median 17% of the largest size.", "series_in_r²SCAN": {"hydrostatic_pressure": {"volume_change_%": [-1.5, 0.0, 1.5], "pressure_GPa": [1.0, 0.0, -0.92], "lowest_form": {"change_in_formation_energy_meV": [133, 0, -129], "mean_distance_from_S_to_its_1_nearest_Ga_Å": [2.218, 2.221, 2.225]}, "saddle": {"change_in_formation_energy_meV": [150, 0, -148], "mean_distance_from_S_to_its_1_nearest_As_Å": [2.224, 2.222, 2.22]}, "barrier_eV": [0.885, 0.869, 0.85]}, "biaxial_strain_on_(0 0 1)": {"strain_%": [-2.0, -1.0, 0.0, 1.0, 2.0], "stress_GPa": [-2.09, -1.0, 0.0, 0.94, 1.8], "volume_change_per_unit_strain": 1.04, "lowest_form": {"change_in_formation_energy_meV": [130, 65, 0, -64, -127], "mean_distance_from_S_to_its_1_nearest_Ga_Å": [2.224, 2.222, 2.221, 2.221, 2.22]}, "saddle": {"change_in_formation_energy_meV": [271, 136, 0, -137, -276], "mean_distance_from_S_to_its_1_nearest_As_Å": [2.227, 2.225, 2.222, 2.218, 2.213]}, "barrier_eV": [1.01, 0.94, 0.869, 0.796, 0.72]}, "uniaxial_stress_along_[1 0 0]_unless_another_is_named": {"strain_%": [-1.0, 0.0, 1.0], "stress_GPa": [-0.98, 0.0, 0.93], "volume_change_per_unit_strain": 0.51, "lowest_form": {"direction": ["[0 1 0]", null, "[1 0 0]"], "change_in_formation_energy_meV": [-20, 0, -81], "mean_distance_from_S_to_its_1_nearest_Ga_Å": [2.222, 2.221, 2.221]}, "saddle": {"direction": ["[1 0 0]", null, "[0 1 0]"], "change_in_formation_energy_meV": [14, 0, -114], "mean_distance_from_S_to_its_1_nearest_As_Å": [2.23, 2.222, 2.226]}, "barrier_eV": [0.903, 0.869, 0.836]}}, "run_times": ["r²SCAN relaxation and search for lower states of the perfect supercell, in the DFT code (256 atoms): 312 s on 32 vCPUs (AMD EPYC).", "r²SCAN relaxation and search for lower states, in the DFT code (257 atoms): 757 s on 32 vCPUs (Intel Xeon).", "r²SCAN relaxations and searches for lower states under strain of the perfect supercell, in the DFT code, 4 runs (256 atoms): 576 to 941 s each on 32 vCPUs (AMD EPYC).", "r²SCAN relaxations and searches for lower states under strain, in the DFT code (257 atoms): 3,808 s on 32 vCPUs (AMD EPYC).", "r²SCAN saddle search and search for lower states, in the DFT code (257 atoms): 2,484 s on 32 vCPUs (AMD EPYC).", "r²SCAN saddle searches and searches for lower states under strain, in the DFT code (257 atoms): 5,821 s on 32 vCPUs (AMD EPYC 9755).", "HSE06 relaxation and search for lower states of the perfect supercell, in the DFT code (256 atoms): 104 s on one H200.", "HSE06 relaxation and search for lower states, in the DFT code (257 atoms): 119 s on one H100.", "HSE06 saddle search and search for lower states, in the DFT code (257 atoms): 135 s on one H100.", "PBEsol relaxation and search for lower states of the perfect supercell, in the DFT code (256 atoms): 207 s on 32 vCPUs (AMD EPYC).", "PBEsol relaxation and search for lower states, in the DFT code (257 atoms): 439 s on 32 vCPUs (AMD EPYC 9755).", "PBEsol saddle search and search for lower states, in the DFT code (257 atoms): 728 s on 32 vCPUs (AMD EPYC 9755)."]}